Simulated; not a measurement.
{"material": "amorphous In₁₂Ge₈Te₈₀", "family": "selector and phase-change alloys", "design": {"base": "Te", "second": "In", "second_percent": 12, "third": "Ge", "third_percent": 8, "fourth": null, "fourth_percent": 0}, "nominal_atomic_percent": {"Ge": 8.0, "In": 12.0, "Te": 80.0}, "method": "One cell of this glass, which learned potentials quenched from the melt and DFT then relaxed. One cell's values scatter about the glass's. The melts were cooled under a load, which was chosen to bring six trial glasses near their measured densities. So fast a quench leaves more disorder than a real glass has, and the composition may really crystallise or unmix. VASP then calculated the cells in r²SCAN+rVV10 at one k-point, without spin. A cell counts as relaxed if no force is over 0.15 eV/Å. A learned potential proposes how the ions follow a strain or a field, and directions in which it slides are pinned. That can leave one cell's modulus a fifth too high. The moduli are Voigt's averages, an upper bound. Neighbours are counted within 0.4 Å of the sum of their covalent radii but not across four-membered rings, and their means are over the atoms. The mean bond length averages each kind of bond's median. The formation energy is from the elements' crystals and molecules, whose runs had their own cutoff and k-meshes, with no correction. The electrons' responses are plain r²SCAN's. The spectrum is of independent electrons on a finer mesh, with the empty bands raised by HSE06's shift. Tauc's line is fitted where α is 100,000 to 400,000 per cm. The index is at 1550 nm, from that spectrum alone. The index leaves out the defects' absorption, below the Tauc gap or under 0.25 eV in r²SCAN. A nearly gapless cell's index can be a fifth from the others'.", "check_against_measurements": {"summary": "Against measurements on chalcogenide films and glasses, this method's mean error, and its root-mean-square error in a change, were: density 3% low and 4% (32 cases, and 1 with no value); Young's modulus 14% low and 20% (32 cases); index 7% high and 11% (18 cases); dielectric constant κ 4% high and 24% (8 cases, and 2 with no value); Tauc gap 22% low and 29% (27 cases). Over amorphous materials of all sorts, they were 1% high and 2% for 50 bond lengths, and 1% high and 13% for 53 coordination numbers. Between like materials the Tauc gap did no better than predicting no change. There were too few cases to judge dielectric constant κ. No formation energy or thermal conductivity was compared.", "properties": {"density": {"bar": "met", "least_change_taken_as_resolved": "10%"}, "Young's modulus": {"bar": "missed, with an error in a change of 20%, against a bar of 13% and 44% for predicting no change", "least_change_taken_as_resolved": "22%"}, "refractive index": {"bar": "missed, with an error in a change of 11%, against a bar of 3.5% and 22% for predicting no change", "least_change_taken_as_resolved": "13%"}, "mean bond length": {"bar": "missed, with an error in a change of 2.7% among films, against a bar of 2% and 22% for predicting no change", "least_change_taken_as_resolved": "4%"}, "mean coordination number": {"bar": "missed, with an error in a change of 13% (15% among films), against a bar of 10% and 69% for predicting no change", "least_change_taken_as_resolved": "17%"}}, "failed": {"Tauc gap, between like materials": "an error in a change of 29%, against a bar of 9% and 24% for predicting no change"}}, "atoms_in_the_cell": {"Ge": 8, "In": 12, "Te": 80}, "density_g_per_cm3": 5.669, "youngs_modulus_gpa": 20.975, "mean_coordination": 2.74, "mean_bond_length_angstrom": 2.819, "formation_energy_ev_per_atom": -0.029, "bulk_modulus_gpa": 16.979, "shear_modulus_gpa": 8.104, "failures": [], "structure_from_the_learned_potential": {"cubic_cell_side_angstrom": 15.113, "positions_angstrom": {"Ge": [[13.206, 13.575, 2.968], [14.109, 5.795, 9.707], [13.904, 2.382, 9.533], [1.183, 10.834, 2.467], [12.059, 6.855, 4.777], [14.082, 0.417, 12.291], [6.81, 0.205, 10.116], [2.559, 12.517, 5.952]], "In": [[8.041, 14.212, 1.037], [10.235, 6.426, 0.777], [1.929, 8.212, 9.427], [7.3, 6.255, 12.654], [1.087, 13.369, 14.216], [5.806, 8.538, 9.477], [10.99, 11.223, 6.781], [9.217, 4.376, 3.871], [8.572, 8.279, 4.749], [2.416, 3.655, 8.05], [14.49, 10.449, 5.753], [13.963, 5.445, 1.872]], "Te": [[9.52, 9.009, 14.583], [8.332, 1.79, 4.44], [3.787, 13.319, 0.177], [7.55, 5.511, 1.855], [8.562, 3.358, 8.212], [0.019, 2.622, 6.651], [14.36, 5.743, 7.091], [11.513, 12.189, 1.524], [8.368, 10.259, 6.725], [9.112, 14.227, 7.494], [1.865, 6.623, 7.034], [12.45, 2.345, 11.906], [11.883, 11.84, 9.378], [3.748, 9.061, 12.705], [14.582, 8.12, 10.732], [5.113, 4.628, 8.863], [4.117, 3.173, 5.341], [1.445, 7.211, 14.13], [14.617, 1.437, 0.688], [0.801, 4.046, 10.572], [11.644, 14.566, 8.854], [12.877, 11.363, 13.212], [5.527, 0.667, 7.833], [13.19, 5.019, 13.373], [6.753, 12.573, 14.253], [11.056, 8.334, 12.252], [9.649, 4.843, 13.369], [5.184, 10.733, 3.006], [5.403, 10.785, 11.104], [13.004, 12.95, 5.512], [5.384, 0.151, 12.298], [0.184, 3.2, 3.406], [2.615, 11.039, 9.578], [9.751, 14.697, 12.415], [1.384, 0.885, 13.136], [0.534, 10.868, 13.052], [12.5, 8.754, 6.729], [13.19, 13.977, 14.227], [3.431, 7.135, 0.966], [7.999, 2.814, 14.703], [6.28, 1.222, 1.827], [5.609, 5.853, 6.387], [9.321, 12.807, 3.135], [8.362, 2.256, 10.688], [2.881, 0.939, 4.172], [6.608, 12.306, 5.268], [12.893, 7.387, 14.954], [4.661, 11.708, 7.494], [2.038, 10.057, 4.838], [0.681, 13.41, 2.199], [8.032, 6.865, 9.85], [6.856, 8.713, 13.921], [10.137, 0.793, 14.97], [11.313, 2.993, 7.764], [10.752, 8.488, 2.993], [8.036, 13.055, 9.914], [4.218, 2.519, 11.397], [11.425, 4.114, 2.058], [5.425, 4.295, 13.659], [4.915, 8.692, 6.836], [14.648, 14.873, 9.843], [4.339, 13.343, 3.726], [2.384, 4.904, 3.729], [9.528, 9.296, 10.213], [6.28, 7.545, 3.302], [12.693, 1.047, 2.8], [3.211, 10.295, 0.869], [0.502, 4.479, 14.714], [9.468, 12.157, 13.438], [10.694, 0.897, 5.583], [9.634, 6.032, 6.085], [13.933, 9.707, 2.388], [1.075, 0.046, 6.066], [15.087, 7.396, 3.531], [3.116, 0.941, 9.156], [11.605, 5.23, 9.85], [3.898, 1.025, 0.345], [3.992, 6.781, 10.85], [3.811, 4.36, 1.116], [0.456, 11.912, 7.994]]}}, "structure_relaxed_by_dft": {"cubic_cell_side_angstrom": 15.275, "positions_angstrom": {"Ge": [[13.372, 13.837, 2.999], [14.354, 5.803, 9.788], [14.542, 2.08, 9.747], [1.109, 11.059, 2.494], [12.107, 7.062, 4.775], [14.243, 0.638, 12.581], [6.909, 0.206, 10.01], [2.945, 12.487, 5.848]], "In": [[8.209, 14.53, 1.062], [10.305, 6.506, 0.686], [1.98, 8.24, 9.567], [7.425, 6.246, 12.674], [1.23, 13.699, 14.369], [5.85, 8.407, 9.531], [10.875, 11.728, 6.691], [9.31, 4.476, 3.828], [8.633, 8.42, 4.609], [2.354, 3.574, 8.089], [14.432, 10.7, 5.782], [14.1, 5.529, 1.993]], "Te": [[9.572, 9.106, 14.656], [8.362, 1.891, 4.472], [3.875, 13.567, 0.218], [7.59, 5.585, 1.804], [8.8, 3.458, 8.147], [14.967, 2.294, 7.208], [14.503, 6.149, 7.238], [11.71, 12.425, 1.519], [8.375, 10.353, 6.666], [9.23, 14.38, 7.441], [1.917, 6.593, 7.174], [12.661, 2.579, 11.626], [11.749, 11.957, 9.401], [3.745, 8.96, 12.861], [14.855, 8.046, 10.989], [5.144, 4.609, 8.949], [3.911, 2.891, 5.535], [1.501, 7.296, 14.507], [14.811, 1.474, 0.643], [0.9, 4.014, 10.699], [11.663, 14.702, 8.979], [13.294, 11.665, 13.199], [5.408, 0.704, 7.831], [13.441, 5.096, 13.615], [7.04, 12.864, 14.376], [11.179, 8.498, 12.383], [9.809, 4.852, 13.431], [5.137, 10.995, 3.087], [5.348, 10.67, 11.171], [13.11, 13.274, 5.563], [5.67, 0.276, 12.319], [15.236, 3.618, 3.989], [2.752, 11.049, 9.625], [10.127, 15.013, 12.582], [1.482, 1.039, 13.251], [0.738, 11.189, 13.143], [12.314, 9.075, 6.653], [13.515, 14.249, 14.451], [3.52, 7.136, 1.175], [8.132, 2.952, 14.763], [6.345, 1.234, 1.928], [5.648, 5.765, 6.399], [9.434, 12.874, 3.048], [8.613, 2.15, 10.521], [2.303, 0.79, 4.759], [6.793, 12.331, 5.321], [13.025, 7.43, 15.162], [4.822, 11.709, 7.521], [1.875, 10.214, 4.916], [0.677, 13.649, 2.332], [8.18, 6.854, 9.886], [6.925, 8.75, 13.9], [10.311, 0.931, 15.14], [11.448, 2.942, 7.463], [10.833, 8.596, 2.874], [7.958, 13.125, 9.723], [4.447, 2.665, 11.524], [11.52, 4.2, 2.032], [5.522, 4.449, 13.751], [5.059, 8.535, 6.839], [14.744, 14.781, 10.278], [4.193, 13.653, 3.866], [2.31, 5.007, 4.103], [9.603, 9.344, 10.326], [6.368, 7.746, 3.13], [12.933, 1.138, 2.783], [3.153, 10.472, 0.96], [0.565, 4.531, 15.051], [9.65, 12.448, 13.452], [10.771, 0.908, 5.429], [9.657, 6.189, 6.024], [13.995, 9.925, 2.49], [1.208, 14.064, 6.946], [15.156, 7.61, 3.598], [3.157, 0.972, 9.387], [11.88, 5.073, 9.809], [4.293, 1.038, 0.024], [4.014, 6.698, 10.941], [3.479, 4.396, 1.584], [0.15, 11.718, 8.348]]}}, "run_times": ["melt and quench on a learned NEP in LAMMPS, and an anneal on PET-MAD-S 1.6, 6 runs (100 atoms): 733 to 1,261 s each on 4 vCPUs (AMD EPYC, Intel Xeon).", "r²SCAN+rVV10 relaxation in VASP, 6 runs (100 atoms): 849 to 4,785 s each on 16 vCPUs (AMD EPYC).", "r²SCAN response to a field in VASP, with no result, 2 runs: 215 to 241 s each on 16 vCPUs (AMD EPYC).", "r²SCAN+rVV10 elastic constants in VASP, 6 runs (100 atoms): 1,172 to 1,953 s each on 16 vCPUs (AMD EPYC, Intel Xeon).", "HSE06 levels in VASP, 4 runs (100 atoms): 229 to 306 s each on 16 vCPUs (AMD EPYC).", "r²SCAN optical spectrum in VASP, 4 runs (100 atoms): 570 to 809 s each on 16 vCPUs (AMD EPYC).", "r²SCAN response to a field in VASP, 2 runs (100 atoms): 3,280 to 3,409 s each on 16 vCPUs (AMD EPYC).", "r²SCAN+rVV10 force constants in VASP, 2 runs (100 atoms): 658 to 1,179 s each on 16 vCPUs (AMD EPYC)."]}